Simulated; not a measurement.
{"formula": "CsSnBO3", "space_group": "P2_13", "property": "spin–orbit splittings at the band edges", "method": {"name": "r²SCAN with spin–orbit coupling", "program": "dft", "known_error": "In our tests on 11 semiconductors with no atom heavier than tellurium, r²SCAN's split-off energies were typically 5% under the measured ones (in Carrier and Wei, arXiv:cond-mat/0403409), while its gaps are usually too narrow, and its spin splittings have had only one test against measurement (Sakano et al., arXiv:1205.3005)."}, "notes": ["The bands, and so the gap, were made self-consistent with spin–orbit coupling, with no atom moved.", "Coordinates of k are in the reciprocal axes of the conventional cell.", "The remaining notes are on the crystal's structure and ground state.", "The gap in r²SCAN is typically 20 to 30% too narrow, by our tests."], "values": {"r²SCAN_gap_without_the_coupling_eV": 3.78, "r²SCAN_gap_with_the_coupling_eV": 3.74, "valence_top_at": "near k = (0.29, 0, 0.12)", "conduction_bottom_at": "R", "valence_spin_splitting_meV": 4, "conduction_spin_splitting_meV": 0, "conduction_spin_splitting_coefficient_α_eV_Å": "under 0.05"}, "structure": {"cell": {"a": 7.98}, "sites": [["Cs", "4a", 0.3153, 0.3153, 0.3153], ["Sn", "4a", 0.7003, 0.7003, 0.7003], ["B", "4a", 0.0728, 0.0728, 0.0728], ["O", "12b", 0.0219, 0.7114, 0.4679]], "relaxed_in": "r²SCAN", "starting_structure": "a guess, made by putting other elements into another crystal's structure, and relaxing or resizing it with learned potentials"}, "ground_state": {"method": "r²SCAN", "program": "dft", "energy_above_hull_meV_per_atom": 0, "magnetic_order": "none"}, "notes_on_the_results": {"notes": ["Without the coupling, neither edge is a threefold level that lies clear of the other bands, so no split-off energy is given.", "Spins at the valence edge: the band's two branches lie 3.7 meV apart. The edge lies 0.191 Å⁻¹ from X, where time reversal makes them meet, and 29 meV higher than the band there. That is more than the splitting, so the edge has been moved by something else, and no linear coefficient describes it.", "Spins at the conduction edge: the band's two branches lie within 1 meV of each other. Near R they have no splitting that is linear in k, or one with a coefficient under 0.05 eV Å."]}, "run_times": {"this_property": ["r²SCAN+SOC single point with band energies (24 atoms, 3×3×3 k-mesh, with a search for the band edges over many further k-points): 42 s on 16 vCPUs (AMD EPYC)."]}}